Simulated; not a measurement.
{"formula": "CsTmCdTe3", "space_group": "Cmcm", "property": "surface energy and band edges", "of": {"face": "(0 1 0)", "termination": "half a plane of Cs, with 2 Te at 2.12 Å beneath it as cut"}, "method": {"name": "r²SCAN+rVV10 on a slab, with HSE06 for the band edges that are marked so", "program": "our DFT code", "known_error": "In our tests on ten faces, ionisation energies were on average 0.4 eV off in HSE06 and 0.8 in r²SCAN, and up to 1.1 and 1.7 too low (MgO), and seven faces' affinities 0.3 and 0.4 eV off on average, and up to 0.9 and 1.2; the surface energy is untested."}, "notes": ["The cut leaves half of one plane on each side, and a face that ends in a whole plane can have very different values.", "The cut breaks 15.4 Cs–Te (3.82 to 4.02 Å) bonds per nm², for the two new faces together.", "The band edges leave out the 4f levels of Tm, which may really lie in the gap and set the ionisation energy or the affinity.", "The slab is bare and stoichiometric. A learned potential (PET-OMat) chose its cut and starting positions, from which r²SCAN+rVV10 relaxed it, with its middle held. A reconstruction may have been missed.", "The remaining notes are on the crystal's structure and ground state.", "Tm is calculated as trivalent, with its 4f electrons held in the core, so their moment and levels are left out. Its PAW file is pslibrary's, regenerated with an added f projector that was set by agreement with VASP.", "Tm's empty 4f level may really lie below the conduction band, and narrow the gap.", "The gap in r²SCAN+rVV10 is typically 20 to 30% too narrow, by our tests.", "With spin–orbit coupling a gap in r²SCAN+rVV10 is usually too narrow, so it needn't be nearer the real one than the gap without.", "The ground state's values with spin–orbit coupling are our DFT code's without it, plus the changes that VASP finds in r²SCAN, since our DFT code can't add it with our PAW files that hold 4f electrons in the core."], "caution": "The crystal's structure or ground state is in some doubt; see the notes after the results.", "structure": {"cell": {"a": 4.453, "b": 16.736, "c": 11.683}, "sites": [["Cs", "4c", 0, 0.2509, 0.25], ["Tm", "4a", 0, 0, 0], ["Cd", "4c", 0, 0.5418, 0.25], ["Te", "4c", 0, 0.9363, 0.25], ["Te", "8f", 0, 0.3766, 0.5427]], "relaxed_in": "r²SCAN+rVV10", "starting_structure": "a measured one from the Crystallography Open Database", "slab": {"atoms": 72, "thickness_A": 25.1, "surface_cell": {"a": 8.91, "b": 11.68, "gamma": 90.0}}}, "values": {"surface_energy_J_per_m2": 0.29, "ionisation_energy_eV": 2.75, "electron_affinity_eV": 0.91, "ionisation_energy_hse06_eV": 2.95, "electron_affinity_hse06_eV": 0.76, "gap_at_face_eV": 1.84, "tensile_surface_stress_averaged_over_directions_N_per_m": 0.0, "outer_atoms_move_out_from_slab_middle_A": {"Cs": -0.34}}, "ground_state": {"method": "r²SCAN+rVV10", "program": "our DFT code", "energy_above_hull_meV_per_atom": 0, "magnetic_order_without_4f_moments": "none"}, "notes_on_the_results": {"notes": ["The values leave out spin–orbit coupling, which takes the crystal's gap from 1.84 to 1.59 eV, and can move both band edges.", "The remaining notes are on the crystal's structure and ground state.", "The ground state's band edges weren't searched for again with spin–orbit coupling, so its gap with that may be too wide."]}, "run_times": {"this_property": ["The learned potential PET-OMat, first guess at the structure, which DFT may not use (12 atoms): 10 s on 4 vCPUs (AMD EPYC).", "The learned potential PET-OMat, screening and relaxations of candidate slabs, 3 runs (at most 128 atoms): from 82 s (1 face) to 4.1 min (15 faces) on 16 vCPUs, summing to 7.1 min.", "Our DFT code, r²SCAN+rVV10 relaxation in a fixed cell (48 atoms, 4 k-points, cell with vacuum, 6 steps): 2.2 min on 16 vCPUs (Intel Xeon).", "Our DFT code, r²SCAN+rVV10 single point (48 atoms, 6 k-points, cell with vacuum): 68 s on 16 vCPUs (Intel Xeon).", "Our DFT code, r²SCAN+rVV10 single point (24 atoms, 18 k-points): 21 s on 4 vCPUs (Intel Xeon 6975P-C).", "Our DFT code, r²SCAN+rVV10 relaxation in a fixed cell, 5 runs (4 k-points, cell with vacuum): from 51 s (36 atoms, 7 steps) to 1.7 min (72 atoms, 5 steps) on 16 vCPUs (AMD EPYC), summing to 6.2 min.", "Our DFT code, r²SCAN+rVV10 single point, 12 runs: from 12 s (24 atoms, 24 k-points) to 3.3 min (36 atoms, 52 k-points, cell with vacuum) on 16 vCPUs (AMD EPYC), summing to 11 min.", "Our DFT code, r²SCAN+rVV10 single point, 2 runs (12 atoms): 19 s (30 k-points) and 19 s (40 k-points) on 4 vCPUs (AMD EPYC).", "Our DFT code, r²SCAN+rVV10 single point with band energies, 3 runs (cell with vacuum): from 1.9 min (60 atoms, 5 k-points, bands at 15 k-points) to 3.4 min (72 atoms, 6 k-points, bands at 17 k-points) on 16 vCPUs (AMD EPYC), summing to 8.3 min.", "Our DFT code, r²SCAN+rVV10 single point with band energies, 2 runs (12 atoms, bands at 1 k-point): 13 s (20 k-points) and 16 s (24 k-points) on 4 vCPUs (AMD EPYC).", "Our DFT code, HSE06 single point with band energies (12 atoms, 24 k-points, bands at 1 k-point): 2.4 min on 16 vCPUs (AMD EPYC).", "Our DFT code, HSE06 single point, 3 runs (cell with vacuum): from 15 min (36 atoms, 3 k-points) to 80 min (48 atoms, 2 k-points) on 32 vCPUs (AMD EPYC), summing to 2.5 h.", "Together these used 89 vCPU-hours.", "These runs were for 4 cuts of its faces together."]}}